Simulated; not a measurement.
{"material": "amorphous Zn₇₃Al₂₇ oxide", "nominal_atomic_percent": {"Al": 12.65, "O": 53.16, "Zn": 34.19}, "how_its_cells_were_made": "The learned potential PET-MAD-S 1.6 cooled 6 melts of about 98 atoms (starting temperature 3100 to 3600 K) at 68 to 80 K/ps, with its pressure corrected to DFT's, to 45% of their starting temperature, and then to 300 K in a few ps. VASP, in r²SCAN+rVV10 without spin, then relaxed each glass's atoms and volume at 0 K. Springs kept the hot anions from pairing. So fast a quench leaves more disorder than a real glass has, and the composition may really crystallise or unmix.", "cell": "Number 3 of 6. One cell's values scatter about the glass's.", "atoms_in_the_cell": {"Al": 14, "O": 56, "Zn": 35}, "structure": {"method": "A learned potential's quench, last relaxed in r²SCAN+rVV10 by our DFT code.", "cubic_cell_side_angstrom": 10.834, "positions_angstrom": {"Al": [[2.24, 3.78, 5.63], [8.53, 4.52, 4.19], [8.99, 7.63, 3.89], [3.7, 4.96, 9.61], [6.14, 2.2, 5.95], [1.37, 0.52, 10.1], [6.26, 3.65, 2.09], [9.46, 2.16, 5.91], [8.94, 6.54, 8.9], [1.35, 6.07, 7.87], [5.74, 0.14, 3.61], [5.53, 6.0, 1.0], [1.18, 7.6, 2.37], [1.4, 1.21, 7.12]], "O": [[7.96, 2.9, 9.04], [1.88, 6.14, 3.28], [10.11, 4.23, 0.2], [5.0, 6.59, 5.43], [8.55, 0.16, 8.62], [7.38, 8.03, 3.33], [1.92, 5.39, 6.34], [6.67, 4.71, 0.7], [3.98, 3.24, 9.71], [5.37, 1.27, 7.28], [8.67, 8.28, 8.95], [1.06, 6.97, 0.69], [4.62, 5.99, 8.53], [2.95, 8.55, 2.32], [4.15, 9.36, 7.68], [5.12, 5.31, 2.59], [5.37, 1.59, 4.5], [2.27, 0.59, 8.59], [9.66, 4.33, 2.89], [9.56, 8.85, 5.03], [1.28, 10.61, 6.16], [6.0, 7.67, 0.72], [4.98, 9.71, 4.59], [10.18, 7.17, 2.68], [0.95, 3.17, 4.59], [9.75, 1.13, 4.54], [8.71, 6.31, 10.6], [1.84, 3.81, 1.44], [0.49, 9.84, 10.47], [6.0, 3.9, 6.41], [4.79, 2.59, 1.89], [8.58, 6.18, 4.79], [2.58, 0.66, 3.56], [2.57, 2.49, 6.77], [1.98, 5.12, 9.2], [6.99, 3.88, 3.72], [0.68, 9.38, 2.78], [7.49, 0.12, 3.42], [10.51, 1.19, 2.05], [1.89, 7.71, 8.26], [9.08, 3.89, 5.79], [10.63, 1.93, 7.18], [10.41, 6.1, 7.98], [5.4, 10.42, 1.95], [2.17, 8.31, 5.21], [7.45, 2.35, 1.43], [3.92, 5.72, 0.33], [0.18, 1.74, 10.07], [3.48, 8.87, 10.28], [8.61, 9.57, 0.77], [7.02, 9.41, 6.1], [7.76, 5.85, 7.74], [5.58, 0.57, 9.96], [3.56, 3.98, 4.48], [2.59, 0.78, 0.48], [7.79, 1.64, 6.24]], "Zn": [[8.19, 3.82, 10.78], [3.72, 2.25, 3.6], [2.93, 6.55, 5.02], [7.2, 9.45, 2.09], [4.05, 10.49, 9.36], [6.87, 1.21, 8.72], [10.27, 10.13, 1.57], [3.2, 5.15, 2.18], [7.69, 3.89, 7.45], [9.65, 5.79, 1.41], [3.99, 7.74, 8.76], [6.12, 8.03, 4.78], [2.3, 9.17, 7.0], [3.89, 2.19, 8.16], [3.16, 9.51, 4.09], [8.69, 1.58, 2.73], [4.45, 8.8, 1.12], [0.71, 4.52, 3.24], [1.62, 8.21, 10.2], [7.76, 7.93, 0.03], [5.3, 10.27, 6.5], [5.92, 1.19, 0.85], [3.28, 2.61, 0.6], [1.04, 5.11, 0.04], [5.36, 4.83, 4.53], [9.5, 9.9, 9.84], [8.06, 9.41, 7.59], [2.25, 10.43, 1.92], [0.74, 1.38, 3.8], [8.43, 10.47, 5.05], [9.43, 5.81, 6.4], [0.51, 9.43, 4.83], [0.09, 2.67, 0.94], [9.62, 1.88, 8.84], [5.82, 5.84, 7.08]]}}, "density": {"method": "The volume that VASP's r²SCAN+rVV10 gave after the learned potential's quench.", "known_error": "It was 4% from the measured density (root mean square) in 45 oxide glasses and dense films.", "g_per_cm3": 4.65}, "thermal_conductivity": {"method": "Calculated by the harmonic theory of Allen and Feldman, in r²SCAN+rVV10 without spin, by our plane-wave PAW DFT code. That relaxed the cell's atoms again at its volume, to 0.003 eV/Å, and found its force constants by perturbation theory, at 500 eV and Γ. They were interpolated to 4×4×4 wavevectors, with the long-ranged forces of the Born charges. A mode's diffusivity sums its couplings to the others by the heat flux, and we gave that sum's delta function a Gaussian's standard deviation of 1 meV, which is four spacings of the lower half of the modes. The modes have Bose–Einstein statistics, and the structure is frozen at every temperature. Anharmonicity, the long free paths of sound waves, any electrons' heat and a film's interfaces are left out.", "known_error": "It usually reads low, and it failed its check on films. For about 55 bulk oxide glasses at room temperature, it gave a median 0.8 of the measured value, and 0.65 to 1.1 for eight in ten. About a quarter of those were measured as diffusivities, which we multiplied by our own heat capacities. For 19 oxide and nitride films the median was 0.8 too, but that range was 0.5 to 1.6, and it predicted the changes between one laboratory's films no better than assuming none. In–Zn and In–Ga–Zn oxides read 0.45 to 0.75, and no oxide of Hf or Zr could be checked. Other temperatures are nearly unchecked, and the cold values can be much lower still, as Si₃N₄'s was at 100 K.", "at_300_k_w_per_m_k": 0.759, "along_x_y_and_z_at_300_k_w_per_m_k": [0.74, 0.773, 0.765], "by_temperature_w_per_m_k": {"100 K": 0.439, "150 K": 0.568, "200 K": 0.655, "250 K": 0.716, "300 K": 0.759, "400 K": 0.813, "500 K": 0.843, "600 K": 0.861}}, "dielectric_response": {"method": "Perturbation theory in r²SCAN+rVV10 by our DFT code, on a shifted 2×2×2 mesh, with the ions' part from the harmonic modes at Γ. One soft mode can dominate that part in a cell.", "known_error": "These weren't themselves checked against measurements. In 356 oxide cells both constants were a median 2% above those of a method in VASP, whose static constant erred by about 25% against measured oxides. That one was 1.6 to 1.8 times too high for five of nine films with much La or Zr, and only 0.4 to 0.6 of the four highest measured constants, those of Nb₂O₅, SrTa₂O₆, LaLuO₃ and a bismuth borate.", "electronic_dielectric_constant": 3.53, "static_dielectric_constant": 11.4, "mean_born_charges_e": {"Al": 2.65, "O": -1.95, "Zn": 2.05}}, "run_times": ["r²SCAN+rVV10 relaxation, perturbation theory with a field and Allen–Feldman sums in our DFT code (105 atoms): 589 s on 16 vCPUs (AMD EPYC)."]}